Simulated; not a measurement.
{"step": "AlI3* → AlI2* + I*", "covered_by": "CH3O*, 12 in the cell, or 8.6 a nm²", "face": "Al₃Ta(110)", "about": "Part of a network of reactions for the thermal atomic layer deposition of Al3Ta on itself. The slab was cut from the crystal at rev-vdW-DF2's lattice (a = 3.846, c = 8.550 Å), and is 8.1 Å thick, with its lowest 57% of atoms held and Al outermost. In rev-vdW-DF2 it had the lowest surface energy of 23 endings of 9 low-index faces that aren't polar, each in its smallest cell, at chemical potentials midway between those of the film's equilibria with its two neighbouring solids. In rev-vdW-DF2's tests of this slab with Cl, CO and an adatom, a finer k-mesh than the energies' moved an energy of adsorption by up to 0.01 eV (0.7%), a wider cell (where the site was the same) by 0.01 eV (0.6%), and more held layers by 0.04 eV (2.3%), where the percentages are of those energies' mean size.", "method": "Plane-wave PAW DFT in our DFT code. rev-vdW-DF2 made the structures and vibrations, from starts that learned potentials proposed, and r²SCAN+rVV10, optB88-vdW and RPBE are single points on those structures. optB88-vdW is close kin to rev-vdW-DF2, so their agreement shows little. RPBE has no dispersion, so it binds large fragments too weakly, to the slab and to each other. A star marks what is adsorbed. Energies are electronic, with no zero-point energy unless they say so. PET-MAD ran with D3 dispersion. The slab is Al66Ta18, with its lowest 48 atoms held, in a cell of 1.40 nm² by 30 Å, with a dipole correction. Its k-mesh is 2×2 shifted for structures and 3×3 for energies, which are extrapolated from a Gaussian smearing of 0.2 eV. Each energy had a search for lower electronic states. rev-vdW-DF2's also tested for a magnet, and the other methods have spin only where it found one. In a bond or a structure the slab's atoms are marked (s) and the layer's (l), and z is from the slab's highest atom under the layer alone. Atoms count as bonded within 1.22 times the sum of their covalent radii plus 0.1 Å, and hollows of different stacking aren't told apart. Wavenumbers are with the slab held still, so by the reduced mass the stretch of a bond to one of its atoms is too low, by up to about half where that atom is much the lighter. The layer is held still too, so the stretch of a heavy atom's bond to one of its light atoms can be several times too low. The layer's copies are spectators, and whatever the equation names is added to them. Every structure has that same count, which stay whole on the slab but are arranged anew, and its energy is taken against the layer alone, as its own search arranged it, which needn't be the lowest way. What is added can squeeze the spectators into the rest of a small cell, which can cost more than on a wide face at this coverage. Only a metal atom that is added, bare or in a complex, may bond to spectators, and not if one of its ligands is their like. Any other bond to one counts as another species, and so as another step. Whether such a layer would form, or last at a process's temperature, isn't tested here. Each reactant and product is at its lowest found, in a cell of its own with the whole layer. But AlI3* was sought by landing the free molecule, so a lower form may lie behind a barrier. A path may pass through such a form, and the values still count from the given one.", "the_layer_alone_in_rev-vdW-DF2": {"copies_by_their_bonds": {"O to 2 Al": 12}}, "search": "The learned potential PET-MAD began 18 scans and 40 guesses with the bonds half made, tried tops in 112 further arrangements of the spectators, and refined the lowest. DFT tried 4 of its lowest paths, and a lower one may exist. Moves between sites, of the spectators too, are taken to be faster than the step.", "known_errors": ["Against 15 barriers of small molecules on Ru, Rh, Ir and NiAl, derived from measurements (three are those of functionals that match molecular beams, one of them RPBE), the mean absolute error was 0.41 eV (46% of the mean size) in rev-vdW-DF2, 0.50 (55%) in r²SCAN+rVV10, 0.35 (39%) in optB88-vdW and 0.16 (18%) in RPBE. On average rev-vdW-DF2 put the 7 from the gas 0.56 eV (77%) too low, the 5 splittings on the surface 0.29 eV (31%) too low and the 3 recombinations 0.28 eV (22%) too high. In rev-vdW-DF2, 29 differences between them of over 0.2 eV (0.87 on average) were 58% off, and 86% had the right sign. So rev-vdW-DF2 missed our pass mark (0.2 eV and 25%, with differences under 50% off and 85% right in sign). RPBE met it. Trends between faces are barely tested. No measured case had a halogen, a precursor or a large ligand, or was on Mo or a silicide.", "In all 26 whole reactions that were checked against tabulated enthalpies (of metal halides, carbonyls and RuO₄), all four methods put the way from the gaseous precursor to the film too far uphill, by a mean 1.6 to 1.9 eV a molecule (47% to 57% of the mean size). Their spread doesn't show this error, and how it's shared among the steps is unknown.", "That check is of clean faces. Among spectators only two values were checked, water's binding among O on Ru and CO's barrier to burning among O on Rh (with 0.44 of a layer, against the measured 0.5), and the mean absolute error was 0.18 eV (20% of the mean size) in rev-vdW-DF2, 0.33 (37%) in r²SCAN+rVV10, 0.18 (21%) in optB88-vdW and 0.27 (30%) in RPBE. These are too few for a pass.", "A lower arrangement may exist. A fragment that is no step's reactant has seldom had such a start.", "Of 161 random states and tops on covered faces, a search twice as long from another seed found one lower by over 0.1 eV for 29 (18%), by 1.12 eV at most, and only a higher one for 25. It found one for 1 of the 2 that had none.", "In 14 random cases with no spin in the narrower cells, VASP's r²SCAN+rVV10 gave the saddles' heights over their two ends within 0.008 eV of this program's on average (1.0% of their mean size), and 0.04 eV at worst."], "outcome": "On the lowest proposed path DFT couldn't converge this step's saddle, so the barrier is only an estimate, which may be too high or too low. The top is no stationary point: DFT relaxed it with its reacting coordinates held where PET-MAD's path was highest, and with springs on any other bond within the adsorbate that was about to part. Its distances from the slab were held too, as a first relaxation slid away from that point or was otherwise unsound. ", "top_above_the_reactants_eV": {"clean": {"rev-vdW-DF2": 0.33, "r²SCAN+rVV10": 0.35, "optB88-vdW": 0.28, "RPBE": 0.24}}, "top_above_the_free_molecule_eV": {"clean": {"rev-vdW-DF2": -2.33, "r²SCAN+rVV10": -2.39, "optB88-vdW": -2.32, "RPBE": -1.33}}, "in_rev-vdW-DF2": {"apart": {"AlI3*": "it lies clear of the slab"}, "at_the_top": {"bonds_to_the_slab_Å": {"I3–Al(s)": [2.92]}, "own_bonds_Å": {"Al1–I2": 2.74, "Al1–I3": 3.2, "Al1–I4": 2.74}, "bader_charge_e": -1.03, "bader_charges_e": {"Al1": 0.97, "I2": -0.69, "I3": -0.61, "I4": -0.7}, "work_function_eV": {"the_layer_alone": 2.62, "with_it": 4.61}, "moment_of_the_cell_μB": 0.5, "wavenumbers_cm-1": "15 21 28 41 48 54 59 82 92 101 190 222", "to_the_nearest_spectators_Å": ["I3–H(l) 2.55", "I3–H(l) 2.68", "I3–H(l) 2.84"], "structure_Å": "Al1 0.00 0.00 5.97; I2 2.49 -0.90 5.28; I3 -2.04 -0.85 3.67; I4 0.20 2.69 5.48; Al(s) -1.45 -1.72 0.95; H(l) 0.26 -0.45 2.63; H(l) -0.30 -2.86 3.33; H(l) -4.37 -2.34 3.02"}}, "notes": ["AlI3* is bound differently on the clean face (Al to 4 Al and 1 Ta; I to 2 Al; I to 1 Al (×2)), so the two faces' values are of unlike states.", "The two faces' tops are bound in unlike ways, so their difference includes a change of path.", "In RPBE the reactant lies above the free molecule at this structure, so barriers and rates from that state mean little there."], "doubts": ["Some of these results are doubtful; see the notes after them."], "notes_on_the_results": {"doubts": ["In rev-vdW-DF2 1 of 5 starts of AlI3* didn't stay as they were. The lowest of those moved an atom of the surface by 1.8 Å, 2.37 eV above the given state.", "The top, with the layer, moves an atom of the slab by about 1.7 Å, so it doesn't simply lie on the face as that was cut."]}, "run_times": ["a search for a fragment's layers with the learned potential PET-MAD (194 atoms): 5,577 s on 16 vCPUs (Intel Xeon).", "anneals by molecular dynamics, and relaxations with a learned potential, and not DFT (144 atoms): 123 s on one shared H100.", "relaxations with a learned potential, and not DFT (144 atoms): 2 s on one shared H100.", "rev-vdW-DF2 relaxation of a slab in our DFT code, 5 runs (144 atoms): 118 to 403 s each on 16 vCPUs (AMD EPYC, Intel Xeon).", "rev-vdW-DF2 single point on a slab in our DFT code, with a search for lower electronic states, 4 runs (144 to 148 atoms): 79 to 586 s each on 16 vCPUs (AMD EPYC, Intel Xeon).", "a search for a fragment's poses with the learned potential PET-MAD (88 atoms): 657 s on 16 vCPUs (AMD EPYC).", "a search for a step's saddles with the learned potential PET-MAD, 2 runs (88 to 148 atoms): 985 to 2,694 s each on 16 vCPUs (AMD EPYC, Intel Xeon).", "a search for a fragment's poses among spectators with the learned potential PET-MAD (148 atoms): 1,533 s on 16 vCPUs (AMD EPYC).", "rev-vdW-DF2 search for a saddle and its ends in our DFT code, with the learned potential PET-MAD choosing the steps, 2 runs (148 atoms): 1,685 to 4,493 s each on 16 vCPUs (AMD EPYC).", "r²SCAN+rVV10 single point on a slab in our DFT code, with a search for lower electronic states (144 atoms): 235 s on 16 vCPUs (AMD EPYC).", "optB88-vdW single point on a slab in our DFT code, with a search for lower electronic states (144 atoms): 282 s on 16 vCPUs (Intel Xeon).", "RPBE single point on a slab in our DFT code, with a search for lower electronic states (144 atoms): 52 s on 16 vCPUs (AMD EPYC).", "rev-vdW-DF2 relaxation of a held top in our DFT code, with the learned potential PET-MAD choosing the steps (148 atoms): 331 s on 16 vCPUs (Intel Xeon).", "r²SCAN+rVV10 single point on a slab in our DFT code, with a search for lower electronic states (148 atoms): 3,370 s on 32 vCPUs (Intel Xeon).", "optB88-vdW single point on a slab in our DFT code, with a search for lower electronic states (148 atoms): 518 s on 32 vCPUs (Intel Xeon).", "RPBE single point on a slab in our DFT code, with a search for lower electronic states (148 atoms): 311 s on 32 vCPUs (Intel Xeon).", "rev-vdW-DF2 force constants of an adsorbate by finite differences in our DFT code (148 atoms): 401 s on 16 vCPUs (AMD EPYC)."]}